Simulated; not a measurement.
{"material": "amorphous HfO₂", "defect": "interstitial K", "method": "These results are calculated by density functional theory, in the hybrid HSE06 unless a key names another functional. The film is modelled by 6 periodic cells, with no surface, which were chosen from 12 for a low energy and a wide gap. First the learned potential PET-MAD-S 1.6 quenched them from the melt at about 70 K/ps, with springs to keep hot anions from pairing. r²SCAN then aged each by keeping whichever of over 100 local disturbances lowered it, and r²SCAN+rVV10 relaxed it to zero stress. Plain r²SCAN then relaxed its atoms once more. Each site is a random hollow of a cell. The film only relaxes about the defect, and isn't melted or annealed with it, so an impurity that was there during growth may be bonded otherwise. The search can move the defect by a bond or more, and to another place at each charge. Our plane-wave PAW DFT code relaxed each charge at fixed volume and spin, first in r²SCAN (500 eV) from distorted starts and from the neighbouring charges' structures, and then in HSE06 (450 eV) from the best of those, at Γ. Spin–orbit coupling and zero-point motion are left out. Charged cells have Kumagai and Oba's correction, and vertical levels that of Gake et al., both in our own code, with the film's dielectric constants from perturbation theory in r²SCAN, at Γ in one to three of its cells.", "known_error": "In our tests, mostly on vacancies, H and main-group guests in oxides and nitrides, a site's thermodynamic level in HSE06 moved by 0.05 eV in VASP at the same structures (root mean square), by 0.2 in a cell four times as large, and by 0.2 with 60% more starts, which moved a mean of six sites by 0.1. Most hardly moved, and a few by 1 eV or more. Those starts moved HSE06's vertical levels by 0.4 eV, and formation energies in both HSE06 and r²SCAN by 0.2, apart from two sites in Si₃N₄. Where we compared them, HSE06's gaps of such cells lay from about 1.5 eV under measured ones (SiO₂ and AlN) to about 1 over (Nb₂O₅), so whether a level near an edge is in a real film's gap isn't settled.", "check_against_measurements": "In HSE06, eleven vertical levels in amorphous oxides were 0.9 eV from measured absorption, photoemission and detrapping energies (root mean square), which misses our bar of 0.6, though an absorption also has the attraction that these leave out. The error in a change was 1.2 eV, against 2.1 for predicting none. HSE06's thermodynamic levels in two silicate glasses failed against redox potentials in melts: under 80% of pairs were in order, and changes were worse than predicting none. A melt compensates each charge and these cells don't, and the errors follow the defect's charge, by about 1 eV for each unit.", "definitions": "A level is the Fermi level at which two relaxed charges are equal in energy, whatever barrier lies between them. A vertical level keeps the atoms of its first charge, and has no attraction between electron and hole. Each method's edges are its own highest filled and lowest empty levels of the same cell with nothing added. They can be tail states, and they and the film's own traps can lie on the miscoordinated atoms that a fast quench leaves. U is the level at which a charge gains an electron less that at which it loses one. It is given only at sites where every carrier is on or beside the defect, and the spin on the K changes in both steps with no bond between anions made or broken, so its mean needn't be the difference of the mean levels. A carrier counts as spread if under about half of it lies in a sphere of 15 atoms' volume. So small a cell can't hold a shallow, hydrogen-like state. A state with no unpaired electron is spin-restricted. Each method has its own state of each charge, which is the lowest that it found, except that one with a spread carrier has to be 0.7 eV lower to count, and one with a carrier trapped elsewhere 0.5 eV. Charges that weren't tried can be lower, as the film itself can trap further carriers. A bond is any contact within 0.45 Å of the covalent radii's sum that no third atom bridges at over 80°. Formation energies have the Fermi level at the method's own valence edge, and exchange atoms with bcc K. They leave out what the glass itself gained, where undoing the defect shows a gain. If the K held all the change, its formal valence would be the charge. An atom's spin or share is that in its Voronoi cell.", "charges_tried": ["+1", "0"], "site": "3 of 6", "place_angstrom": [2.89, 3.75, 2.94], "the_host_cells_atoms_by_number_of_bonds_in_r2scan": {"Hf": {"5": 1, "6": 13, "7": 21, "8": 1}, "O": {"2": 1, "3": 49, "4": 21, "5": 1}}, "structure_before_relaxing_made_from_the_r2scan_host": {"lattice_angstrom": [[10.938, -0.028, -0.03], [-0.025, 11.198, -0.152], [-0.032, -0.155, 10.97]], "positions_angstrom": {"Hf1": [6.68, 6.66, 3.52], "Hf2": [5.98, 1.16, 1.39], "Hf3": [10.53, 9.28, 6.73], "Hf4": [8.79, 0.35, 9.76], "Hf5": [5.12, 8.15, 1.07], "Hf6": [5.06, 5.29, 9.14], "Hf7": [2.03, 9.23, 1.51], "Hf8": [10.78, 1.2, 7.3], "Hf9": [0.88, 11.02, 4.26], "Hf10": [2.1, 4.07, 8.31], "Hf11": [7.64, 8.37, 9.2], "Hf12": [6.44, 10.15, 6.79], "Hf13": [2.28, 2.23, 1.56], "Hf14": [10.41, 8.07, 0.11], "Hf15": [1.04, 5.84, 5.53], "Hf16": [5.57, 2.1, 8.78], "Hf17": [10.15, 6.3, 8.27], "Hf18": [4.31, 5.18, 5.21], "Hf19": [4.87, 4.41, 1.29], "Hf20": [6.79, 6.37, 6.71], "Hf21": [10.22, 4.42, 2.96], "Hf22": [9.7, 7.99, 3.35], "Hf23": [2.2, 5.89, 10.92], "Hf24": [1.15, -0.02, 10.28], "Hf25": [4.48, 10.11, 9.85], "Hf26": [7.17, 3.62, 3.73], "Hf27": [3.73, 8.35, 4.34], "Hf28": [1.99, 2.65, 5.27], "Hf29": [8.8, 1.16, 4.87], "Hf30": [8.14, 5.59, 0.51], "Hf31": [3.17, 10.43, 6.83], "Hf32": [6.45, 10.24, 3.34], "Hf33": [9.12, 10.87, 1.59], "Hf34": [5.0, 1.33, 5.14], "Hf35": [8.44, 3.49, 8.12], "Hf36": [10.64, 3.07, 10.77], "O37": [4.13, 3.11, 4.81], "O38": [10.12, 0.3, 3.44], "O39": [2.72, 10.81, 8.86], "O40": [5.93, 8.7, 10.24], "O41": [3.45, 8.84, 10.97], "O42": [2.77, 8.72, 6.07], "O43": [6.44, 3.84, 8.11], "O44": [6.55, 6.6, 8.76], "O45": [6.88, 2.2, 5.1], "O46": [9.47, 10.98, 6.2], "O47": [2.85, 4.48, 1.15], "O48": [9.28, 4.02, 1.08], "O49": [10.67, 6.25, 3.95], "O50": [9.57, 6.83, 1.56], "O51": [7.49, 10.39, 8.51], "O52": [5.23, 0.78, 10.31], "O53": [7.72, 0.53, 11.42], "O54": [2.3, 9.81, 3.5], "O55": [0.19, 7.32, 6.65], "O56": [2.79, 6.46, 4.64], "O57": [10.61, 10.83, 8.56], "O58": [3.47, 7.97, 2.3], "O59": [5.57, 10.28, 1.34], "O60": [8.95, 9.64, -0.3], "O61": [5.37, 0.91, 7.2], "O62": [8.14, 7.46, 4.57], "O63": [7.1, 8.33, 7.02], "O64": [10.7, 9.17, 4.68], "O65": [1.09, 4.36, 10.06], "O66": [9.1, 3.02, 3.86], "O67": [0.47, 6.8, 9.77], "O68": [8.19, 9.33, 2.62], "O69": [4.89, 10.07, 5.2], "O70": [5.29, 7.09, 5.11], "O71": [1.27, 7.32, 1.15], "O72": [0.41, 4.92, 7.39], "O73": [1.51, 1.97, 10.61], "O74": [8.54, 5.43, 7.22], "O75": [4.37, 6.29, 0.14], "O76": [7.69, 0.67, 2.88], "O77": [10.01, 2.09, 9.04], "O78": [4.01, 3.38, 8.98], "O79": [9.32, 4.5, 9.63], "O80": [0.77, 4.07, 4.46], "O81": [5.13, 5.16, 3.13], "O82": [9.46, 8.28, 8.15], "O83": [4.26, 2.41, 1.27], "O84": [7.54, 1.86, 9.11], "O85": [6.68, 6.8, 1.4], "O86": [0.9, 9.48, -0.3], "O87": [7.26, 10.9, 5.1], "O88": [6.61, 5.03, 5.09], "O89": [9.15, 2.34, 6.62], "O90": [2.61, 4.49, 6.27], "O91": [5.66, 8.41, 3.12], "O92": [1.95, 1.58, 3.46], "O93": [3.05, 0.81, 5.67], "O94": [2.23, 11.33, 0.97], "O95": [5.2, 0.71, 3.31], "O96": [0.23, 1.56, 5.35], "O97": [3.02, 5.78, 8.99], "O98": [1.09, 10.68, 6.47], "O99": [4.92, 5.58, 7.08], "O100": [10.31, 0.84, 0.31], "O101": [0.56, 3.38, 1.78], "O102": [10.72, 9.29, 1.93], "O103": [6.3, 4.62, -0.23], "O104": [8.11, 5.24, 2.87], "O105": [4.79, 9.66, 7.92], "O106": [6.48, 3.09, 1.97], "O107": [8.74, 6.89, 10.13], "O108": [1.59, 2.31, 7.4], "K109": [2.89, 3.75, 2.94]}}, "gap_in_hse06_ev": 5.76, "gap_in_r2scan_ev": 4.62, "levels": [{"charges": "+1/0", "above_valence_edge_in_hse06_ev": 4.96, "below_conduction_edge_in_hse06_ev": 0.8, "above_valence_edge_in_r2scan_ev": 4.1, "notes_on_hse06": ["Here a carrier lies mainly on the film's atoms beyond the defect's first neighbours at charge 0, in a trap that the film has anyway or that the defect made."]}], "states_in_hse06": [{"charge": "+1", "unpaired_electrons": 0, "lowest_of_the_charges_tried_at_fermi_levels": "below 4.96 eV", "formation_energy_in_r2scan_ev": -2.93, "correction_included_in_hse06_ev": 0.29, "bonds_of_the_added_K": "O at 2.38, O at 2.40, O at 2.44, O at 2.63, O at 2.71, O at 2.73, O at 2.83, O at 2.93 Å", "unpaired_electrons_tried_in_either_method": [0], "starts": {"HSE06": 1, "r²SCAN": 7}, "largest_force_ev_per_angstrom": 0.028, "relaxed_positions_of_atoms_that_moved_over_0.15_angstrom": {"Hf23": [2.23, 5.99, 10.66], "O47": [2.93, 4.49, 0.85], "O56": [2.78, 6.53, 4.85], "O81": [4.95, 5.24, 3.06], "O97": [3.06, 5.78, 8.83], "K109": [2.09, 5.74, 2.71]}}, {"charge": "0", "unpaired_electrons": 1, "carriers": "some trapped elsewhere in the film", "lowest_of_the_charges_tried_at_fermi_levels": "above 4.96 eV", "formation_energy_in_r2scan_ev": 1.17, "bonds_of_the_added_K": "O at 2.39, O at 2.41, O at 2.45, O at 2.67, O at 2.69, O at 2.77, O at 2.81, O at 3.02 Å", "atoms_with_most_spin": [{"atom": "Hf28", "spin": 0.25, "from_the_added_atom_angstrom": 3.9, "bonds": "O at 2.06, O at 2.08, O at 2.11, O at 2.18, O at 2.20, O at 2.29, O at 2.38 Å"}, {"atom": "Hf13", "spin": 0.13, "from_the_added_atom_angstrom": 3.6, "bonds": "O at 2.00, O at 2.03, O at 2.06, O at 2.13, O at 2.19, O at 2.40 Å"}], "other_minima": [{"uncorrected_energy_over_this_in_hse06_ev": 0.17, "unpaired_electrons": 1}], "unpaired_electrons_tried_in_either_method": [1], "starts": {"HSE06": 3, "r²SCAN": 15}, "largest_force_ev_per_angstrom": 0.018, "relaxed_positions_of_atoms_that_moved_over_0.15_angstrom": {"Hf23": [2.23, 5.99, 10.65], "Hf28": [2.04, 2.67, 5.1], "O37": [4.28, 3.08, 4.95], "O47": [2.92, 4.49, 0.83], "O56": [2.75, 6.55, 4.83], "O81": [5.0, 5.22, 3.06], "O97": [3.05, 5.79, 8.82], "O101": [0.6, 3.55, 1.78], "K109": [2.04, 5.72, 2.71]}}]}